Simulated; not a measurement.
{"formula": "Rh5AuIn4", "space_group": "P4/mmm", "property": "Bader charges", "method": {"name": "r²SCAN, with Bader's analysis of the density", "program": "our DFT code", "known_error": "In our tests on over 100 crystals, our DFT code's and VASP's mean charges of an element differed by 0.01 e in the median, and by about 0.3 e at most, in perchlorates, where our DFT code's match a calculation with all the electrons."}, "notes": ["Sites are numbered by element in the order of the structure's list, and are given only where an element's atoms differ by 0.05 e or more.", "A Bader charge is not an oxidation state: in a salt it's usually smaller, and in an alloy it also counts how the atoms share the space.", "Our own script averages the atoms' charges, and gives any maximum of the density on a bond between two like atoms of a non-metal or metalloid to those atoms.", "Electrons between the atoms, as in an electride, count as an atom's unless the density has a maximum there.", "The values leave out spin–orbit coupling."], "values": {"mean_charges_e": {"Rh": -0.52, "Au": -0.26, "In": 0.71}, "charges_of_unlike_sites_e": {"Rh1": -0.68, "Rh2": -0.66, "Rh3": -0.29}, "mean_basin_volumes_Å3": {"Rh": 17.3, "Au": 17.8, "In": 14.7}}, "structure": {"cell": {"a": 3.203, "c": 15.898}, "sites": [["Rh", "1a", 0, 0, 0], ["Rh", "2g", 0, 0, 0.1996], ["Rh", "2g", 0, 0, 0.3972], ["Au", "1d", 0.5, 0.5, 0.5], ["In", "2h", 0.5, 0.5, 0.1014], ["In", "2h", 0.5, 0.5, 0.3049]], "relaxed_in": "r²SCAN", "starting_structure": "a calculated one from the Alexandria database"}, "ground_state": {"method": "r²SCAN", "program": "our DFT code", "energy_above_hull_meV_per_atom": 38, "magnetic_order": "none"}, "run_times": {"this_property": ["Our DFT code, r²SCAN single point with Bader charges (10 atoms, 512 k-points): 24 s on 4 vCPUs (AMD EPYC)."]}}